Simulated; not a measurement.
{"formula": "LaMgCo2Ge2", "space_group": "P4mm", "property": "plasma frequency and Fermi velocity", "method": {"name": "r²SCAN", "program": "The DFT code and BoltzTraP2 26.3.1", "known_error": "In our tests on 28 metals, its plasma frequencies missed the measured ones by 13% in the median and were mostly too high, most of all in the magnets Fe and FeSn, at 1.7 and 2.6 times the measured."}, "notes": ["BoltzTraP2 interpolated the bands from 168 irreducible k-points. The sums over the Fermi surface are at 300 K, without spin–orbit coupling. The plasma frequency is Drude's, unscreened. All electrons are taken to have one mean free path λ, which isn't calculated. Correlations that make electrons heavier are left out.", "These are the figures of the magnetic order that is given, and can change much with that order.", "The remaining notes are on the crystal's structure and ground state.", "r²SCAN puts the magnetic metals Cr, Fe and Co too low in energy beside many of their compounds, so one that has been made can seem unstable, most of all where that element is among its competing phases.", "r²SCAN can give a metal moments that are too large, or that the real one lacks, and can choose the wrong order."], "structure": {"cell": {"a": 4.171, "c": 6.401}, "sites": [["La", "1a", 0, 0, 0], ["Mg", "1b", 0.5, 0.5, 0.3741], ["Co", "2c", 0.5, 0, 0.651], ["Ge", "1a", 0, 0, 0.4817], ["Ge", "1b", 0.5, 0.5, 0.8409]], "relaxed_in": "r²SCAN", "starting_structure": "a calculated one from the Open Quantum Materials Database"}, "values": {"plasma_frequency_eV": 3.06, "rms_fermi_velocity_1e5_m_per_s": 3.59, "resistivity_times_mean_free_path_1e-16_ohm_m2": 20.6, "lowest_plasma_frequency_eV": 1.98, "highest_plasma_frequency_eV": 3.48, "resistivity_times_mean_free_path_along_best_axis_1e-16_ohm_m2": 16.6, "resistivity_times_mean_free_path_along_worst_axis_1e-16_ohm_m2": 40.1, "spin_polarisation_of_current_percent": 32}, "ground_state": {"method": "r²SCAN", "program": "dft", "energy_above_hull_meV_per_atom": 100, "magnetic_order": "ferromagnetic"}, "notes_on_the_results": {"notes": ["The plasma frequency is 3.48 eV in the ab plane and 1.98 along c, with a root mean square of 3.06.", "The resistivity times λ is 16.6 × 10⁻¹⁶ Ω m² in the ab plane and 40.1 along c, with a harmonic mean of 20.6.", "The mean plasma frequency is 2.49 eV for the majority spin and 1.79 eV for the minority spin, which add in squares. In these sums the two spins have 0.31 and 0.21 states per eV and atom, with root-mean-square velocities of 3.77 and 3.30 × 10⁵ m/s. With one relaxation time, the current's spin polarisation is 32%, in favour of the majority spin."]}, "run_times": {"this_property": ["r²SCAN single point with band energies (6 atoms, 800 k-points, bands at 75 k-points, spin-polarised): 83 s on 4 vCPUs (AMD EPYC).", "r²SCAN single point with band energies, 2 runs (6 atoms, 800 k-points, spin-polarised): 14 s (bands at 320 k-points) and 17 s (bands at 168 k-points) on 16 vCPUs (AMD EPYC).", "BoltzTraP2, band interpolation and Boltzmann transport, 2 runs (6 atoms, 7 bands): 6 s (168 irreducible k-points) and 7 s (75 irreducible k-points) on 4 vCPUs (AMD EPYC).", "Together these used 15 vCPU-minutes."]}}